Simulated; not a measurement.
{"formula": "Sr2FeSbO6", "space_group": "C2/m", "property": "effective masses", "method": {"name": "r²SCAN+U without spin–orbit coupling or phonons, as the bare bands' conductivity masses, averaged over each edge's carriers at 300 K", "program": "The DFT code and BoltzTraP2 26.3.1", "known_error": "We have no test on magnets, whose masses depend strongly on the functional and the U."}, "notes": ["A carrier's mass is the harmonic mean over directions.", "The distance to the next band is the least at one k-point, among the states within 0.1 eV of the edge.", "The masses are averaged over magnetic domains.", "The moments are held in their order, which a real crystal may have lost at 300 K. Another order, even of nearly the same energy, can halve or double a heavy mass.", "These masses can depend strongly on the U, and with the same U two codes differed by a quarter in one of our tests. Real carriers in such a crystal may hop as small polarons, which are left out.", "The remaining notes are on the crystal's structure and ground state.", "In our tests on oxides, the gap in r²SCAN with a U missed measured ones by 0.5 eV on average, and was about as often too wide as too narrow.", "r²SCAN+U can choose the wrong magnetic order, or give one to a crystal that really has none."], "caution": "The crystal's structure or ground state is in some doubt; see the notes after the results.", "structure": {"cell": {"a": 9.705, "b": 5.601, "c": 5.637, "beta": 125.49}, "sites": [["Sr", "4i", 0.2501, 0, 0.7476], ["Fe", "2a", 0, 0, 0], ["Sb", "2d", 0, 0.5, 0.5], ["O", "4i", 0.2522, 0, 0.2009], ["O", "8j", 0.0269, 0.2519, 0.2795]], "relaxed_in": "r²SCAN+U (U = 2.5 eV on Fe)", "starting_structure": "a calculated one from the Materials Project"}, "values": {"electron_mass_mₑ": 2.4, "electron_masses_by_direction_mₑ": {"at 7° from the normal to the bc plane": 1.9, "along b": 2.7, "at 7° from c": 2.8}, "electron_density_of_states_mass_mₑ": 2.1, "effective_density_of_conduction_states_at_300_K_per_cm3": 7.4e+19, "distance_to_the_next_conduction_band_of_its_spin_eV": 0.1, "hole_mass_mₑ": 0.97, "hole_masses_by_direction_mₑ": {"normal to the bc plane": 0.63, "along c": 1.3, "along b": 1.3}, "hole_density_of_states_mass_mₑ": 2.3, "effective_density_of_valence_states_at_300_K_per_cm3": 8.5e+19, "distance_to_the_next_valence_band_of_its_spin_eV": 0.18}, "ground_state": {"method": "r²SCAN+U", "program": "dft", "energy_above_hull_meV_per_atom": 0, "magnetic_order": "antiferromagnetic"}, "notes_on_the_results": {"notes": ["The magnetic cell is twice as large as the crystal's primitive cell. That folds the bands, so the next band can be the same one, brought from another wavevector.", "The remaining notes are on the crystal's structure and ground state.", "In its magnetic order, a distortion shifts atoms by up to 0.01 Å, which is averaged out in the structure that is given."]}, "run_times": {"this_property": ["r²SCAN+U single point with band energies, 6 runs (20 atoms, 150 k-points, spin-polarised): from 21 s (bands at 1 k-point) to 61 s (bands at 320 k-points) on 16 vCPUs (AMD EPYC), summing to 4.6 min.", "BoltzTraP2, band interpolation and Boltzmann transport (20 atoms, 14 bands, 630 irreducible k-points): 11 s on 4 vCPUs (AMD EPYC).", "Together these used 74 vCPU-minutes."]}}